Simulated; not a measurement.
{"formula": "ZrIr2Si2", "space_group": "P4/nmm", "property": "Bader charges", "method": {"name": "r²SCAN, with Bader's analysis of the density", "program": "our DFT code", "known_error": "In our tests on over 100 crystals, our DFT code's and VASP's mean charges of an element differed by 0.01 e in the median, and by about 0.3 e at most, in perchlorates, where our DFT code's match a calculation with all the electrons."}, "notes": ["Sites are numbered by element in the order of the structure's list, and are given only where an element's atoms differ by 0.05 e or more.", "A Bader charge is not an oxidation state: in a salt it's usually smaller, and in an alloy it also counts how the atoms share the space.", "Our own script averages the atoms' charges, and gives any maximum of the density on a bond between two like atoms of a non-metal or metalloid to those atoms.", "Electrons between the atoms, as in an electride, count as an atom's unless the density has a maximum there.", "The values leave out spin–orbit coupling."], "structure": {"origin_choice": 2, "cell": {"a": 4.025, "c": 9.701}, "sites": [["Zr", "2c", 0.25, 0.25, 0.2509], ["Ir", "2a", 0.75, 0.25, 0], ["Ir", "2c", 0.25, 0.25, 0.6289], ["Si", "2b", 0.75, 0.25, 0.5], ["Si", "2c", 0.25, 0.25, 0.8656]], "relaxed_in": "r²SCAN", "starting_structure": "a calculated one, made by putting other elements into a structure from the Materials Project or the Crystallography Open Database and relaxing it with the learned potential PET-OMat"}, "values": {"mean_charges_e": {"Zr": 1.8, "Ir": -2.35, "Si": 1.45}, "charges_of_unlike_sites_e": {"Ir1": -1.67, "Ir2": -3.03, "Si1": 1.5, "Si2": 1.41}, "mean_basin_volumes_Å3": {"Zr": 14.1, "Ir": 23.4, "Si": 8.8}}, "ground_state": {"method": "r²SCAN", "program": "our DFT code", "energy_above_hull_meV_per_atom": 11, "magnetic_order": "none"}, "run_times": {"this_property": ["Our DFT code, r²SCAN single point with Bader charges (10 atoms, 576 k-points): 60 s on 4 vCPUs (AMD EPYC)."]}}